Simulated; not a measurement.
{"formula": "HfNiCuAl", "space_group": "P-3m1", "property": "optical response and colour of a metal", "method": {"name": "r²SCAN", "program": "dft", "known_error": "In our tests on 21 metals, its reflectance near 633 nm missed the measured one by 4 percentage points in the median, but by 19 to 28 in copper, TiN and AuAl₂, and in an earlier test by 38 in VN."}, "notes": ["The spectrum is that of independent particles, without local fields or spin–orbit coupling. The free electrons' damping isn't calculated, but taken as 0.1 eV. The transitions between bands are smeared by 0.1 eV, and their lifetimes, which would smooth peaks and dips, are left out.", "A reflectance is a flat surface's at normal incidence, and the colour is that of its mirror reflection in daylight. They and ε are means over polarisations. The film is free-standing and has that mean ε, and the sunlight is AM1.5G. The sphere is far smaller than the wavelength, and a value for a range is a mean over photon energy. The dip is the lowest clear local minimum from 390 to 750 nm, and its place is only rough.", "r²SCAN puts the filled d bands of Cu too high, so any transitions from them begin too low, in a true metal by some tenths of an eV.", "The lowest plasmon is taken as the first energy at which ε₁ rises through zero with an ε₂ under 2, or under 5 if that zero is sharp. The strongest peak of energy loss can lie far higher. Over 8 eV ε₁ often grazes zero, so the plasmon can be many eV wide, and another zero could have counted. Its energy hasn't been tested against measurement."], "values": {"unscreened_plasma_energy_of_free_electrons_eV": 3.68, "least_unscreened_plasma_energy_over_polarisations_eV": 2.52, "polarisation_of_plasmon_and_onset": "across c", "lowest_plasmon_eV": 15.35, "interband_onset_eV": null, "reflectance_percent": {"450 nm": 47, "550 nm": 48, "633 nm": 44, "650 nm": 44}, "permittivity_at_633_nm": {"ε1": 7.9, "ε2": 16}, "dip_in_reflectance": {"wavelength_nm": 650, "reflectance_percent": 44}, "interband_ε2": {"0.5 eV": 27, "0.75 eV": 41, "1 eV": 28, "1.25 eV": 22, "1.5 eV": 15, "2 eV": 16, "3 eV": 17, "5 eV": 10}, "colour_CIELAB": {"L*": 74, "a*": -2, "b*": 0, "C*": 2}, "sunlight_absorbed_by_an_opaque_piece_percent": 49, "daylight_through_a_10_nm_film_percent": 25, "width_of_hyperbolic_range_eV": 0.0, "absorption_of_a_small_sphere_in_water_um2_per_um3": {"400 to 700 nm": 13, "700 to 1350 nm": 6.7}, "mean_interband_ε2_from_800_to_2500_nm": 27}, "structure": {"cell": {"a": 4.116, "c": 7.957}, "sites": [["Hf", "2d", "1/3", "2/3", 0.2401], ["Ni", "2d", "1/3", "2/3", 0.9152], ["Cu", "2d", "1/3", "2/3", 0.5866], ["Al", "1a", 0, 0, 0], ["Al", "1b", 0, 0, 0.5]], "relaxed_in": "r²SCAN", "starting_structure": "a calculated one from the Open Quantum Materials Database"}, "ground_state": {"method": "r²SCAN", "program": "dft", "energy_above_hull_meV_per_atom": 7, "magnetic_order": "none"}, "notes_on_the_results": {"notes": ["The free electrons' plasma energy is 3.68 eV (4.1 across c and 2.5 along c). The plasmon is given for light polarised across c, where the crystal conducts best. That polarisation's ε₁ first rises through zero at 1.52 eV, but with an ε₂ of 14 that is too damped to count as a plasmon. The lowest zero that is sharp, or has little loss, is the plasmon at 15.35 eV.", "Up to 8 eV, the mean ε₂ of the transitions between bands has local peaks of 42 at 0.8 eV and 18 at 2.3 eV. For light polarised across c, the ε₂ of the transitions between bands is already over 1 at 0.3 eV, the lowest energy that is looked at, so no onset is given. A clear window, in which it stays under 1 just above the plasmon, is looked for only where the plasmon lies under 5 eV.", "At 633 nm, depending on the polarisation, it reflects 41% across c and 51% along c, a contrast of 10 points.", "The absorption of a small sphere of it in water has no strong, clear peak between 0.5 and 5 eV, but rises to 52 μm² per μm³ by 5 eV. The sphere's plasmon needs ε₁ near −3.5 and a small ε₂.", "From 3.28 eV to 4.75 eV, ε₁ is negative for one polarisation and positive for another, and that is the widest of several such stretches. But to count as hyperbolic it has to be larger in size than ε₂ in both, and no such range is 0.05 eV wide. Within that stretch it comes nearest at 3.72 eV, where ε is 5.2 + 13i across c and −3.6 + 14i along c."]}, "run_times": {"this_property": ["r²SCAN single point with independent-particle optics (8 atoms, 576 k-points, 124 bands, k·p interpolation between the k-points): 2.3 min on 4 vCPUs (Intel Xeon)."]}}